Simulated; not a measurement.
{"formula": "SrCaSn", "space_group": "P6_3/mmc", "property": "optical response and colour of a metal", "method": {"name": "r²SCAN", "program": "dft", "known_error": "In our tests on 21 metals, its reflectance near 633 nm missed the measured one by 4 percentage points in the median, but by 19 to 28 in copper, TiN and AuAl₂, and in an earlier test by 38 in VN."}, "notes": ["The spectrum is that of independent particles, without local fields or spin–orbit coupling. The free electrons' damping isn't calculated, but taken as 0.1 eV. The transitions between bands are smeared by 0.1 eV, and their lifetimes, which would smooth peaks and dips, are left out.", "A reflectance is a flat surface's at normal incidence, and the colour is that of its mirror reflection in daylight. They and ε are means over polarisations. The film is free-standing and has that mean ε, and the sunlight is AM1.5G. The sphere is far smaller than the wavelength, and a value for a range is a mean over photon energy."], "caution": "Some of these results are doubtful; see the notes after them.", "values": {"unscreened_plasma_energy_of_free_electrons_eV": null, "polarisation_of_plasmon_and_onset": "none, as they are those of the mean ε", "lowest_plasmon_eV": null, "interband_onset_eV": 0.57, "reflectance_percent": {"450 nm": 53, "550 nm": 55, "633 nm": 50, "650 nm": 49}, "permittivity_at_633_nm": {"ε1": 14, "ε2": 22}, "interband_ε2": {"0.5 eV": 0.52, "0.75 eV": 1.8, "1 eV": 4.1, "1.25 eV": 9.1, "1.5 eV": 14, "2 eV": 23, "3 eV": 8.5, "5 eV": 7.1}, "colour_CIELAB": {"L*": 79, "a*": -4, "b*": 2, "C*": 5}, "sunlight_absorbed_by_an_opaque_piece_percent": 54, "daylight_through_a_10_nm_film_percent": 19, "width_of_hyperbolic_range_eV": 0.0, "absorption_of_a_small_sphere_in_water_um2_per_um3": {"400 to 700 nm": 17, "700 to 1350 nm": 2.5}, "mean_interband_ε2_from_800_to_2500_nm": 6.0}, "structure": {"cell": {"a": 5.464, "c": 7.738}, "sites": [["Sr", "2a", 0, 0, 0], ["Ca", "2c", "1/3", "2/3", 0.25], ["Sn", "2d", "1/3", "2/3", 0.75]], "relaxed_in": "r²SCAN", "starting_structure": "a calculated one from the Open Quantum Materials Database"}, "ground_state": {"method": "r²SCAN", "program": "dft", "energy_above_hull_meV_per_atom": 66, "magnetic_order": "none"}, "notes_on_the_results": {"notes": ["In this method it is a semimetal, whose few free carriers depend on how the Fermi level is smeared. Their plasma energy comes out about 1.4 eV (1.3 across c and 1.5 along c), which is too rough to count as a value, and the plasmon gets none either.", "Up to 8 eV, the mean ε₂ of the transitions between bands has local peaks of 25 at 2.2 eV, 9.4 at 3.6 eV and 7.1 at 5.1 eV. It first reaches 1 at 0.57 eV.", "Between 0.5 and 5 eV, a small sphere of it in water absorbs with its most prominent peak at 4.26 eV, where its cross-section for each volume is 84 μm² per μm³ and ε is −2.7 + 3.9i for the polarisation that absorbs most. The sphere's plasmon needs ε₁ near −3.5 and a small ε₂.", "From 3.15 eV to 3.65 eV, ε₁ is negative for one polarisation and positive for another, and that is the widest of several such stretches. But to count as hyperbolic it has to be larger in size than ε₂ in both, and no such range is 0.05 eV wide. Within that stretch it comes nearest at 3.30 eV, where ε is 1.4 + 7.4i across c and −1.7 + 8.6i along c.", "The remaining notes are on the crystal's structure and ground state.", "The crystal lies 66 meV per atom above another structure of this formula, a measured one (COD 1528699) in space group Pnma."]}, "run_times": {"this_property": ["r²SCAN single point with independent-particle optics (6 atoms, 384 k-points, 109 bands, k·p interpolation between the k-points): 60 s on 4 vCPUs (Intel Xeon)."]}}